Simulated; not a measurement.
{"series": "Guests making the same hops into vacancies of amorphous Ru₅₀Ta₅₀: hop 3, between sites of Ru", "what_changes": "the guest", "about": "These values are gathered from the members' own records, and the series may have further members that aren't given here. A pair of members is compared in the methods that have both. The methods disagree on it if two put it in opposite orders, each by more than any stated margin, and it's otherwise too close to tell if one is within that margin. Signs are counted likewise. A percentage is null where the mean size is within the margin. Agreement between methods doesn't show that they're right.", "quantities": [{"quantity": "the energy of putting the guest on that site, against both elements, in eV", "methods_and_checks": ["Plane-wave PAW DFT, on paths that a learned potential proposed, in cells of 100 to 120 atoms that learned potentials quenched. The other methods are single points on them, and PBEsol's and RPBE's are scaled to their own volumes. This missed its check. In 14 cases in glasses of metals alone, changes between guests in the main method's mean activation over the host's own atom were set against those in measured activation energies of diffusion (Hahn et al., 1987; Dörner and Mehrer, 1991; Sharma et al., 1994; Faupel et al., 2003). They were off by a mean of 0.28 eV, or 99% of their measured size, and 3 of the 6 over 0.3 eV had the right sign. No barrier, binding, substitution energy or vacancy's energy was checked by itself. Sites differ, and one guest's barriers in one host scatter by a median 60% of their mean."], "members": [{"member": "Li", "r²SCAN": 1.06, "PBEsol": 1.01, "RPBE": 0.97}, {"member": "Be", "r²SCAN": 0.07, "PBEsol": 0.04, "RPBE": 0.07}, {"member": "B", "r²SCAN": 0.56, "PBEsol": 0.43, "RPBE": 0.56}, {"member": "Na", "r²SCAN": 3.15, "PBEsol": 3.25, "RPBE": 3.15}, {"member": "Mg", "r²SCAN": 0.96, "PBEsol": 1.0, "RPBE": 0.93}, {"member": "Al", "r²SCAN": -0.64, "PBEsol": -0.57, "RPBE": -0.55}, {"member": "P", "r²SCAN": -0.81, "PBEsol": -1.03, "RPBE": -0.65}, {"member": "K", "r²SCAN": 5.78, "PBEsol": 5.55, "RPBE": 5.75}, {"member": "V", "r²SCAN": 0.23, "PBEsol": 0.23, "RPBE": 0.23}, {"member": "Cr"}, {"member": "Mn"}, {"member": "Fe"}, {"member": "Co"}, {"member": "Ni"}, {"member": "Cu", "r²SCAN": 0.46, "PBEsol": 0.39, "RPBE": 0.46}, {"member": "Zn", "r²SCAN": 0.2, "PBEsol": 0.19, "RPBE": 0.29}, {"member": "Ge", "r²SCAN": -0.31, "PBEsol": -0.48, "RPBE": -0.22}, {"member": "Y", "r²SCAN": 1.98, "PBEsol": 1.83, "RPBE": 1.82}, {"member": "Zr", "r²SCAN": 0.72, "PBEsol": 0.67, "RPBE": 0.64}, {"member": "Nb", "r²SCAN": 0.55, "PBEsol": 0.55, "RPBE": 0.5}, {"member": "Mo", "r²SCAN": 0.68, "PBEsol": 0.62, "RPBE": 0.61}, {"member": "Rh", "r²SCAN": -0.48, "PBEsol": -0.49, "RPBE": -0.45}, {"member": "Pd", "r²SCAN": -0.07, "PBEsol": -0.21, "RPBE": -0.08}, {"member": "Ag", "r²SCAN": 1.33, "PBEsol": 1.13, "RPBE": 1.28}, {"member": "In", "r²SCAN": 0.75, "PBEsol": 0.77, "RPBE": 0.95}, {"member": "Sn", "r²SCAN": 0.38, "PBEsol": 0.37, "RPBE": 0.5}, {"member": "Sb", "r²SCAN": 0.46, "PBEsol": 0.35, "RPBE": 0.55}, {"member": "La", "r²SCAN": 2.78, "PBEsol": 2.4, "RPBE": 2.53}, {"member": "Hf", "r²SCAN": 0.51, "PBEsol": 0.51, "RPBE": 0.5}, {"member": "Ta", "r²SCAN": 0.45, "PBEsol": 0.45, "RPBE": 0.41}, {"member": "W", "r²SCAN": 0.81, "PBEsol": 0.72, "RPBE": 0.71}, {"member": "Re", "r²SCAN": 0.37, "PBEsol": 0.35, "RPBE": 0.36}, {"member": "Ir", "r²SCAN": -0.76, "PBEsol": -0.71, "RPBE": -0.69}, {"member": "Pt", "r²SCAN": -0.9, "PBEsol": -0.89, "RPBE": -0.81}, {"member": "Au", "r²SCAN": 0.37, "PBEsol": 0.24, "RPBE": 0.38}, {"member": "Bi", "r²SCAN": 1.77, "PBEsol": 1.54, "RPBE": 1.76}]}, {"quantity": "the guest's binding to the vacancy, positive where they attract, in eV", "methods_and_checks": ["Plane-wave PAW DFT, on paths that a learned potential proposed, in cells of 100 to 120 atoms that learned potentials quenched. The other methods are single points on them, and PBEsol's and RPBE's are scaled to their own volumes. This missed its check. In 14 cases in glasses of metals alone, changes between guests in the main method's mean activation over the host's own atom were set against those in measured activation energies of diffusion (Hahn et al., 1987; Dörner and Mehrer, 1991; Sharma et al., 1994; Faupel et al., 2003). They were off by a mean of 0.28 eV, or 99% of their measured size, and 3 of the 6 over 0.3 eV had the right sign. No barrier, binding, substitution energy or vacancy's energy was checked by itself. Sites differ, and one guest's barriers in one host scatter by a median 60% of their mean."], "members": [{"member": "Li", "r²SCAN": -0.16, "PBEsol": -0.15, "RPBE": -0.11}, {"member": "Be", "r²SCAN": -0.33, "PBEsol": -0.28, "RPBE": -0.29}, {"member": "B", "note": "Its record lists a doubt.", "r²SCAN": 0.38, "PBEsol": 0.47, "RPBE": 0.42}, {"member": "Na", "r²SCAN": 0.28, "PBEsol": 0.33, "RPBE": 0.31}, {"member": "Mg", "r²SCAN": 0.01, "PBEsol": 0.08, "RPBE": 0.06}, {"member": "Al", "r²SCAN": -0.1, "PBEsol": -0.04, "RPBE": -0.05}, {"member": "P", "r²SCAN": 0.25, "PBEsol": 0.25, "RPBE": 0.23}, {"member": "K", "note": "The guest's places with and without the vacancy are 2.1 Å apart, so the difference between two sites would count as binding."}, {"member": "V", "r²SCAN": -0.29, "PBEsol": -0.25, "RPBE": -0.24}, {"member": "Cr"}, {"member": "Mn"}, {"member": "Fe"}, {"member": "Co"}, {"member": "Ni"}, {"member": "Cu", "r²SCAN": -0.09, "PBEsol": -0.06, "RPBE": -0.03}, {"member": "Zn", "r²SCAN": -0.03, "PBEsol": 0.01, "RPBE": 0.03}, {"member": "Ge", "r²SCAN": 0.22, "PBEsol": 0.23, "RPBE": 0.22}, {"member": "Y", "r²SCAN": 0.73, "PBEsol": 0.71, "RPBE": 0.68}, {"member": "Zr", "note": "Its record lists a doubt.", "r²SCAN": 0.16, "PBEsol": 0.26, "RPBE": 0.17}, {"member": "Nb", "r²SCAN": -0.07, "PBEsol": 0.01, "RPBE": -0.04}, {"member": "Mo", "r²SCAN": -0.16, "PBEsol": -0.1, "RPBE": -0.13}, {"member": "Rh", "r²SCAN": 0.03, "PBEsol": 0.04, "RPBE": 0.04}, {"member": "Pd", "r²SCAN": 0.1, "PBEsol": 0.11, "RPBE": 0.12}, {"member": "Ag", "r²SCAN": 0.17, "PBEsol": 0.19, "RPBE": 0.19}, {"member": "In", "r²SCAN": 0.26, "PBEsol": 0.3, "RPBE": 0.27}, {"member": "Sn", "r²SCAN": 0.36, "PBEsol": 0.38, "RPBE": 0.34}, {"member": "Sb", "r²SCAN": 0.49, "PBEsol": 0.49, "RPBE": 0.45}, {"member": "La", "note": "The guest's places with and without the vacancy are 1.9 Å apart, so the difference between two sites would count as binding."}, {"member": "Hf", "r²SCAN": 0.09, "PBEsol": 0.19, "RPBE": 0.13}, {"member": "Ta", "r²SCAN": -0.09, "PBEsol": -0.02, "RPBE": -0.06}, {"member": "W", "r²SCAN": -0.17, "PBEsol": -0.13, "RPBE": -0.14}, {"member": "Re", "r²SCAN": -0.11, "PBEsol": -0.11, "RPBE": -0.11}, {"member": "Ir", "r²SCAN": 0.05, "PBEsol": 0.05, "RPBE": 0.05}, {"member": "Pt", "r²SCAN": 0.14, "PBEsol": 0.14, "RPBE": 0.14}, {"member": "Au", "r²SCAN": 0.24, "PBEsol": 0.25, "RPBE": 0.24}, {"member": "Bi", "note": "Its record lists a doubt.", "r²SCAN": 0.48, "PBEsol": 0.44, "RPBE": 0.41}]}, {"quantity": "the hop's barrier, in eV", "methods_and_checks": ["Plane-wave PAW DFT, on paths that a learned potential proposed, in cells of 100 to 120 atoms that learned potentials quenched. The other methods are single points on them, and PBEsol's and RPBE's are scaled to their own volumes. This missed its check. In 14 cases in glasses of metals alone, changes between guests in the main method's mean activation over the host's own atom were set against those in measured activation energies of diffusion (Hahn et al., 1987; Dörner and Mehrer, 1991; Sharma et al., 1994; Faupel et al., 2003). They were off by a mean of 0.28 eV, or 99% of their measured size, and 3 of the 6 over 0.3 eV had the right sign. No barrier, binding, substitution energy or vacancy's energy was checked by itself. Sites differ, and one guest's barriers in one host scatter by a median 60% of their mean."], "members": [{"member": "Li", "r²SCAN": 0.43, "PBEsol": 0.41, "RPBE": 0.41}, {"member": "Be", "r²SCAN": 0.97, "PBEsol": 0.92, "RPBE": 0.85}, {"member": "B", "note": "Its record lists a doubt.", "r²SCAN": 1.78, "PBEsol": 1.92, "RPBE": 1.69}, {"member": "Na", "r²SCAN": 0.19, "PBEsol": 0.13, "RPBE": 0.14}, {"member": "Mg", "r²SCAN": 0.52, "PBEsol": 0.48, "RPBE": 0.47}, {"member": "Al", "r²SCAN": 0.95, "PBEsol": 0.81, "RPBE": 0.82}, {"member": "P", "r²SCAN": 1.08, "PBEsol": 1.06, "RPBE": 0.91}, {"member": "K", "note": "From both sites the guest relaxed to within 1 Å of one place, so it makes no hop between them."}, {"member": "V", "r²SCAN": 0.93, "PBEsol": 0.85, "RPBE": 0.84}, {"member": "Cr"}, {"member": "Mn"}, {"member": "Fe"}, {"member": "Co"}, {"member": "Ni"}, {"member": "Cu", "r²SCAN": 0.89, "PBEsol": 0.81, "RPBE": 0.75}, {"member": "Zn", "r²SCAN": 0.79, "PBEsol": 0.72, "RPBE": 0.66}, {"member": "Ge", "r²SCAN": 1.06, "PBEsol": 0.94, "RPBE": 0.89}, {"member": "Y", "r²SCAN": 0.1, "PBEsol": 0.03, "RPBE": 0.07}, {"member": "Zr", "note": "Its record lists a doubt.", "r²SCAN": 0.19, "PBEsol": 0.2, "RPBE": 0.2}, {"member": "Nb", "r²SCAN": 0.61, "PBEsol": 0.52, "RPBE": 0.56}, {"member": "Mo", "r²SCAN": 0.8, "PBEsol": 0.72, "RPBE": 0.73}, {"member": "Ru", "r²SCAN": 1.19, "PBEsol": 1.08, "RPBE": 1.04}, {"member": "Rh", "r²SCAN": 1.1, "PBEsol": 1.02, "RPBE": 0.94}, {"member": "Pd", "r²SCAN": 0.9, "PBEsol": 0.85, "RPBE": 0.76}, {"member": "Ag", "r²SCAN": 0.7, "PBEsol": 0.65, "RPBE": 0.58}, {"member": "In", "r²SCAN": 0.64, "PBEsol": 0.56, "RPBE": 0.53}, {"member": "Sn", "r²SCAN": 0.8, "PBEsol": 0.66, "RPBE": 0.66}, {"member": "Sb", "r²SCAN": 0.94, "PBEsol": 0.79, "RPBE": 0.78}, {"member": "La", "note": "From both sites the guest relaxed to within 1 Å of one place, so it makes no hop between them."}, {"member": "Hf", "r²SCAN": 0.37, "PBEsol": 0.34, "RPBE": 0.35}, {"member": "Ta", "r²SCAN": 0.78, "PBEsol": 0.66, "RPBE": 0.71}, {"member": "W", "r²SCAN": 0.99, "PBEsol": 0.88, "RPBE": 0.91}, {"member": "Re", "r²SCAN": 1.22, "PBEsol": 1.08, "RPBE": 1.1}, {"member": "Ir", "r²SCAN": 1.4, "PBEsol": 1.27, "RPBE": 1.22}, {"member": "Pt", "r²SCAN": 1.17, "PBEsol": 1.09, "RPBE": 1.0}, {"member": "Au", "r²SCAN": 0.87, "PBEsol": 0.83, "RPBE": 0.73}, {"member": "Bi", "note": "Its record lists a doubt.", "r²SCAN": 0.53, "PBEsol": 0.49, "RPBE": 0.44}]}, {"quantity": "the energy of forming the vacancy beside the guest and making the hop, over that for the host's own atom, in eV", "methods_and_checks": ["Plane-wave PAW DFT, on paths that a learned potential proposed, in cells of 100 to 120 atoms that learned potentials quenched. The other methods are single points on them, and PBEsol's and RPBE's are scaled to their own volumes. This missed its check. In 14 cases in glasses of metals alone, changes between guests in the main method's mean activation over the host's own atom were set against those in measured activation energies of diffusion (Hahn et al., 1987; Dörner and Mehrer, 1991; Sharma et al., 1994; Faupel et al., 2003). They were off by a mean of 0.28 eV, or 99% of their measured size, and 3 of the 6 over 0.3 eV had the right sign. No barrier, binding, substitution energy or vacancy's energy was checked by itself. Sites differ, and one guest's barriers in one host scatter by a median 60% of their mean."], "members": [{"member": "Li", "r²SCAN": -0.6, "PBEsol": -0.51, "RPBE": -0.52}, {"member": "Be", "r²SCAN": 0.1, "PBEsol": 0.12, "RPBE": 0.1}, {"member": "B", "note": "Its record lists a doubt.", "r²SCAN": 0.2, "PBEsol": 0.37, "RPBE": 0.24}, {"member": "Na", "r²SCAN": -1.28, "PBEsol": -1.28, "RPBE": -1.21}, {"member": "Mg", "r²SCAN": -0.68, "PBEsol": -0.68, "RPBE": -0.62}, {"member": "Al", "r²SCAN": -0.14, "PBEsol": -0.22, "RPBE": -0.17}, {"member": "P", "r²SCAN": -0.37, "PBEsol": -0.27, "RPBE": -0.37}, {"member": "K", "note": "From both sites the guest relaxed to within 1 Å of one place, so it makes no hop between them."}, {"member": "V", "r²SCAN": 0.02, "PBEsol": 0.01, "RPBE": 0.05}, {"member": "Cr"}, {"member": "Mn"}, {"member": "Fe"}, {"member": "Co"}, {"member": "Ni"}, {"member": "Cu", "r²SCAN": -0.21, "PBEsol": -0.21, "RPBE": -0.26}, {"member": "Zn", "r²SCAN": -0.37, "PBEsol": -0.36, "RPBE": -0.41}, {"member": "Ge", "r²SCAN": -0.35, "PBEsol": -0.37, "RPBE": -0.37}, {"member": "Y", "r²SCAN": -1.83, "PBEsol": -1.76, "RPBE": -1.65}, {"member": "Zr", "note": "Its record lists a doubt.", "r²SCAN": -1.17, "PBEsol": -1.14, "RPBE": -1.01}, {"member": "Nb", "r²SCAN": -0.52, "PBEsol": -0.57, "RPBE": -0.44}, {"member": "Mo", "r²SCAN": -0.24, "PBEsol": -0.26, "RPBE": -0.18}, {"member": "Rh", "r²SCAN": -0.13, "PBEsol": -0.1, "RPBE": -0.14}, {"member": "Pd", "r²SCAN": -0.39, "PBEsol": -0.34, "RPBE": -0.4}, {"member": "Ag", "r²SCAN": -0.67, "PBEsol": -0.62, "RPBE": -0.65}, {"member": "In", "r²SCAN": -0.82, "PBEsol": -0.81, "RPBE": -0.77}, {"member": "Sn", "r²SCAN": -0.76, "PBEsol": -0.8, "RPBE": -0.73}, {"member": "Sb", "r²SCAN": -0.74, "PBEsol": -0.78, "RPBE": -0.71}, {"member": "La", "note": "From both sites the guest relaxed to within 1 Å of one place, so it makes no hop between them."}, {"member": "Hf", "r²SCAN": -0.92, "PBEsol": -0.93, "RPBE": -0.82}, {"member": "Ta", "r²SCAN": -0.32, "PBEsol": -0.4, "RPBE": -0.27}, {"member": "W", "r²SCAN": -0.03, "PBEsol": -0.07, "RPBE": 0.02}, {"member": "Re", "r²SCAN": 0.14, "PBEsol": 0.11, "RPBE": 0.17}, {"member": "Ir", "r²SCAN": 0.15, "PBEsol": 0.15, "RPBE": 0.13}, {"member": "Pt", "r²SCAN": -0.16, "PBEsol": -0.13, "RPBE": -0.18}, {"member": "Au", "r²SCAN": -0.56, "PBEsol": -0.5, "RPBE": -0.55}, {"member": "Bi", "note": "Its record lists a doubt.", "r²SCAN": -1.15, "PBEsol": -1.03, "RPBE": -1.01}]}]}